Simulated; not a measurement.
{"formula": "K2WBr6", "space_group": "I4/m", "property": "lattice thermal conductivity", "of": {"temperature_K": 300}, "method": {"name": "the phonons' Boltzmann equation with three-phonon, four-phonon and isotope scattering but none by spins, and wave-like tunnelling between branches, on forces from r²SCAN+U+rVV10", "program": "The DFT code, phono3py 4.13 and FourPhonon 1.3, with our own scripts for the force constants", "known_error": "In our tests near 300 K, some in PBEsol, crystals that were too anharmonic for this method or had imaginary modes came out at 0.3 to 4 times the measured value."}, "notes": ["The crystal is taken as perfectly ordered, and any mixing of its elements on one kind of site, as in a solid solution, would usually lower the conductivity, and greatly if their masses differ widely.", "The forces are those of the antiferromagnetic state that was calculated, at 0 K. Heat that the spins carry is left out, and so is their scattering of phonons. That scattering would lower the lattice's part, above all where the spins are disordered. In our test at 300 K, MnF₂, MnO and MnTe, and NiO and Fe₂O₃ with a U, came out at 0.7 to 1.4 times their measured conductivities, but Cr₂O₃ at 3.4 times.", "An element's sites are numbered in the order in which the structure lists them.", "Wavevectors q are in the reciprocal axes of the conventional cell.", "The values leave out spin–orbit coupling.", "The remaining notes are on the crystal's structure and ground state.", "The magnetic orders were compared without spin–orbit coupling, which is strong on W, and can change which is lowest.", "r²SCAN+U+rVV10 can choose the wrong magnetic order, or give one to a crystal that really has none."], "caution": "Some of these results are doubtful; see the notes after them.", "values": {"conductivity_W_per_m_K": null}, "structure": {"cell": {"a": 7.025, "c": 11.175}, "sites": [["K", "4d", 0, 0.5, 0.25], ["W", "2a", 0, 0, 0], ["Br", "4e", 0, 0, 0.2329], ["Br", "8h", 0.1928, 0.3047, 0]], "relaxed_in": "r²SCAN+U+rVV10 (U = 3 eV on W)", "starting_structure": "a calculated one, made by putting other elements into a structure from the Materials Project or the Crystallography Open Database and relaxing it with the learned potential PET-OMat"}, "ground_state": {"method": "r²SCAN+U+rVV10", "program": "dft", "energy_above_hull_meV_per_atom": 0, "magnetic_order": "antiferromagnetic"}, "notes_on_the_results": {"notes": ["The conductivity isn't settled, since at 300 K the calculated widths of its phonons are on average 10.1% of their frequencies, and we trust this perturbation theory only up to 8%. The fitted force constants give no imaginary phonon.", "The solution itself came to 0.44 W/(m K), as a mean over directions. That and the figures below may be far off, and count as no values. In our tests, crystals that were too anharmonic mostly came out at 0.4 to 0.9 times their measured conductivities, but CuI at 4 times. The force constants were fitted to the forces in 66 randomly displaced supercells, with Born charges found by perturbation theory with PBEsol+U, on the crystal as relaxed in that, with a U of 6.2 eV on W.", "By direction, the solution came to 0.44 W/(m K) in the plane of a and b, and 0.44 along c.", "The heat capacity is 1.32 MJ/(m³ K). In displacements as large as classical thermal motion's, the cubic forces are 22% of the harmonic ones. The strongest bonds set that figure, which says little of a loosely held atom. Over all the modes, most of which carry little heat, the phonons' widths are on average 10.1% of their frequencies. Four-phonon collisions make 19% of the scattering of those that carry the heat.", "Half of the heat is carried by phonons below 20 cm⁻¹, and nine tenths below 117, in a spectrum that reaches 236 and whose widest gap runs from 133 to 169. Half is carried by free paths of over 8.9 nm, in modes that hold 0.82% of the heat capacity. Half is carried by phonons that are faster than 1.2 km/s, and half by those that live longer than 5.9 ps. These medians follow whichever modes still carry the heat, so more scattering can raise them.", "By frequency, in steps of 25 cm⁻¹ from zero, the shares of the heat are 61, 19, 3, 5, 2, 0, 0, 0 and 4%, with 4% above 225. By branch, counted from the lowest at each wavevector, the first 6 carry 30, 27, 20, 2, 1 and 1%, and the other 21 together 19%.", "These are the 8 modes with the largest shares of the heat on this mesh of 1,134 wavevectors, each with its number of equivalent wavevectors, its frequency, speed and lifetime, and their joint share: branch 1 at q = (1/9, 0, 0), ×4, 6 cm⁻¹, 1.2 km/s, 120 ps, 5.5%; branch 1 at q = (1/9, 0, 1/7), ×8, 7 cm⁻¹, 1.1 km/s, 64 ps, 3.9%; branch 2 at q = (1/9, 0, 0), ×4, 6 cm⁻¹, 1.2 km/s, 63 ps, 3.0%; branch 3 at q = (1/9, 0, 1/7), ×8, 17 cm⁻¹, 2.4 km/s, 9.1 ps, 2.9%; branch 3 at q = (0, 0, 1/7), ×2, 11 cm⁻¹, 2.6 km/s, 30 ps, 2.5%; branch 3 at q = (1/9, 0, 0), ×4, 15 cm⁻¹, 2.7 km/s, 10 ps, 2.4%; branch 2 at q = (1/9, 0, 1/7), ×8, 10 cm⁻¹, 1.5 km/s, 19 ps, 2.3%; branch 1 at q = (0, 0, 1/7), ×2, 5 cm⁻¹, 1.2 km/s, 120 ps, 2.1%. The modes nearest Γ also stand for the longer waves that the mesh misses, so their shares, and those of the lowest frequencies, depend on the mesh. The four-phonon rates are sampled at random, so the lifetime and share of a mode that is scattered mostly that way can be far off.", "It would be 19% higher without four-phonon scattering, the same with one isotope of each element, and the same by relaxation times, which treat every collision as resisting the flow. Tunnelling between modes gives 28% of it, or 0.12 W/(m K), which is left out of the shares of the heat above. Our own correction for the longest sound waves, which phono3py's mesh samples poorly, gives 9% of the conductivity. In grains of 100 nm, whose walls scatter every phonon, it is 0.38 W/(m K), or 86% as much. That includes 0.12 W/(m K) of tunnelling, which was calculated again with the walls' scattering added to the modes' widths. Of the heat in those grains, tunnelling aside, half is carried below 24 cm⁻¹ and nine tenths below 205, and the lowest three branches carry 72%. With tunnelling, the conductivity within such a grain is 0.39 W/(m K) along a, 0.39 along b and 0.37 along c. Tunnelling isn't calculated again for the mean values without four-phonon scattering and with one isotope of each element, but is held at 0.12 W/(m K).", "By the fitted force constants, the lowest optical mode at Γ is 36 cm⁻¹, with 99% of its kinetic energy on Br (54% on Br1 and 45% on Br2); and the lowest mode of the waves that double the cell, at q = (1/2, 0, 1/2), is 20 cm⁻¹, with 63% of its kinetic energy on Br (42% on Br2 and 21% on Br1) and 27% on W. Under 40 cm⁻¹ the fit can be off by tens of cm⁻¹, and can hide a weak instability. A mode can be low because its atoms are heavy, so these shares needn't show which atom is held most loosely.", "At 300 K its phonons are strongly damped. Heat then also shifts their frequencies, which is left out, and can change the value by a third or more.", "A separate calculation of its harmonic spectrum, by frozen waves, found no imaginary mode at its own wavevectors.", "The remaining notes are on the crystal's structure and ground state.", "The gap in r²SCAN+U+rVV10 may be too narrow, but a U on Mo or W can also open a gap in a crystal that is really a metal."]}, "run_times": {"this_property": ["Drawing of randomly displaced supercells: 1 s on 4 vCPUs (AMD EPYC).", "r²SCAN+U+rVV10 single point, 70 runs (spin-polarised): from 32 s (54 atoms, 4 k-points) to 11 min (90 atoms, 6 k-points) on 16 vCPUs, summing to 2.7 h.", "PBEsol+U single point, 5 runs (18 atoms, spin-polarised): from 11 s (8 k-points, light settings) to 34 s (64 k-points) on 4 vCPUs (Intel Xeon), summing to 87 s.", "PBEsol+U search for the lowest filling of the orbitals, 2 runs (18 atoms, 4 k-points, spin-polarised, light settings): 9 to 47 s each on 4 vCPUs (Intel Xeon).", "PBEsol+U relaxation (18 atoms, 16 k-points, spin-polarised, 5 steps): 9 s on 16 vCPUs (Intel Xeon).", "PBEsol+U single point with band energies, 2 runs (18 atoms, 64 k-points, spin-polarised): 10 s (bands at 7 k-points) and 22 s (bands at 40 k-points) on 16 vCPUs (Intel Xeon).", "PBEsol+U DFPT permittivity and Born charges with their ground state (18 atoms, 36 k-points, further k-points of its own for the field's response, spin-polarised): 88 s on 16 vCPUs (Intel Xeon).", "phono3py and FourPhonon, phonon Boltzmann transport with three-phonon scattering and randomly sampled four-phonon processes, after a fit of force constants to given forces (9 atoms, 1,134 three-phonon q-points): 3.0 min on 16 vCPUs (AMD EPYC).", "Together these used 45 vCPU-hours."]}}